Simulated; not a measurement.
{"formula": "LaWMoSi2C", "space_group": "Pmmm", "property": "relaxed structure and formation energy", "method": {"name": "r²SCAN", "program": "dft", "known_error": "On alloys and other crystals with few anions or none in our tests, it missed measured formation enthalpies by 0.05 eV per atom and volumes by 1.5% on average. Its competing phases and elements may have used any of our builds. Put on one zero, their energies agreed within 0.13 meV per atom in nine of ten, but about one magnetic run in fifty ended in another state."}, "notes": ["A learned potential took the relaxation's first steps, and DFT finished it. No distortion of lower symmetry was looked for, except any that an order of spins or orbitals brings, so the crystal may be unstable against one.", "The values with spin–orbit coupling rest on a further run, with no atom moved. All the others leave it out.", "The hull is built from a list of measured and predicted phases of these elements, in the same method. Most of those were relaxed by a learned potential and then loosely by DFT, which in a few left the potential's cell as it was.", "In our tests the cohesive energies of 22 transition metals missed by 0.4 eV per atom on average, and a compound carries its elements' errors in proportion.", "The states at the Fermi level are averaged over about 0.1 eV.", "Our list of phases has no other structure of this formula, so none was compared."], "structure": {"cell": {"a": 4.225, "b": 4.24, "c": 5.487}, "sites": [["La", "1a", 0, 0, 0], ["W", "1d", 0.5, 0, 0.5], ["Mo", "1g", 0, 0.5, 0.5], ["Si", "2t", 0.5, 0.5, 0.2244], ["C", "1c", 0, 0, 0.5]], "relaxed_in": "r²SCAN", "before_relaxation": {"source": "a calculated one from the Open Quantum Materials Database", "space_group": "Pmmm", "cell": {"a": 4.242, "b": 4.253, "c": 5.484}, "sites": [["La", "1a", 0, 0, 0], ["W", "1d", 0.5, 0, 0.5], ["Mo", "1g", 0, 0.5, 0.5], ["Si", "2t", 0.5, 0.5, 0.2234], ["C", "1c", 0, 0, 0.5]]}}, "values": {"formation_energy_eV_per_atom": -0.468, "energy_above_hull_meV_per_atom": 8, "cohesive_energy_eV_per_atom": 6.21, "band_gap_eV": 0.0, "states_at_fermi_level_per_eV_per_atom": 0.4, "unenhanced_sommerfeld_coefficient_mJ_per_K2_per_mol_of_atoms": 0.94, "density_g_per_cm3": 8.23, "volume_Å3_per_atom": 16.38, "magnetic_order": "none", "formation_energy_with_spin_orbit_eV_per_atom": -0.462, "band_gap_with_spin_orbit_eV": 0.0, "states_at_fermi_level_with_spin_orbit_per_eV_per_atom": 0.4, "dimensions_of_bonding": 3, "is_polar": false, "nearest_neighbours_Å": {"W–C": 2.11, "Mo–C": 2.12, "Si–Si": 2.46, "La–C": 2.74}, "neighbours": {"La": "2 C at 2.74 Å (180° apart), 8 Si at 3.24 Å, 4 W at 3.46 Å and 4 Mo at 3.47 Å", "W": "2 C at 2.11 Å (180° apart), 4 Si at 2.60 Å, 4 Mo at 2.99 Å and 4 La at 3.46 Å", "Mo": "2 C at 2.12 Å (180° apart), 4 Si at 2.60 Å, 4 W at 2.99 Å and 4 La at 3.47 Å", "Si": "1 Si at 2.46 Å, 2 Mo at 2.60 Å, 2 W at 2.60 Å and 4 La at 3.24 Å [1 more Si at 3.02 Å]", "C": "2 W at 2.11 Å, 2 Mo at 2.12 Å and 2 La at 2.74 Å [CW₂Mo₂La₂ octahedron]"}, "lowest_mixture_of_other_formulas": [{"formula": "La3Si4", "space_group": "Immm", "share_of_atoms": 0.389, "formation_energy_eV_per_atom": -0.783, "structure_is_from": "Alexandria"}, {"formula": "WC", "space_group": "P-6m2", "share_of_atoms": 0.333, "formation_energy_eV_per_atom": -0.177, "structure_is_from": "the Materials Project"}, {"formula": "Mo5Si3", "space_group": "I4/mcm", "share_of_atoms": 0.254, "formation_energy_eV_per_atom": -0.399, "structure_is_from": "the Materials Project"}, {"formula": "MoSi2", "space_group": "I4/mmm", "share_of_atoms": 0.024, "formation_energy_eV_per_atom": -0.471, "structure_is_from": "the Materials Project"}], "energy_above_that_mixture_meV_per_atom": 8}, "notes_on_the_results": {"notes": ["The formation energy is relative to double hcp La, bcc W, bcc Mo, diamond Si and graphite.", "No lower state came from starting with parallel or opposed spins."]}, "run_times": {"relaxation_and_ground_state": ["The learned potential PET-MAD, first guess at the structure, which DFT may not use (6 atoms): 15 s on 4 vCPUs (AMD EPYC).", "r²SCAN single point, 12 runs: from 8 s (6 atoms, 350 k-points, light settings) to 24 s (12 atoms, 196 k-points, spin-polarised, light settings) on 4 vCPUs (AMD EPYC), summing to 2.7 min.", "r²SCAN single point (12 atoms, 225 k-points, spin-polarised, light settings): 9 s on 16 vCPUs (AMD EPYC).", "r²SCAN relaxation (6 atoms, 392 k-points, 6 steps): 19 s on 4 vCPUs (AMD EPYC).", "r²SCAN single point with band energies (6 atoms, 480 k-points, bands at 373 k-points): 7 s on 16 vCPUs (AMD EPYC).", "r²SCAN single point with density of states (6 atoms, 216 k-points, 1,728-point k-mesh for the density of states): 14 s on 4 vCPUs (AMD EPYC).", "r²SCAN+SOC single point with density of states (6 atoms, 216 k-points, 1,728-point k-mesh for the density of states): 17 s on 16 vCPUs (AMD EPYC).", "Together these used 23 vCPU-minutes."]}}